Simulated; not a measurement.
{"material": "NiBi₂ on GaN(10-10)", "family": "contacts to nitride semiconductors", "design": {"semiconductor": "GaN", "face": "(10-10)", "contact": "NiBi2"}, "name": "NiBi₂ on GaN(10-10)", "semiconductor": "GaN", "semiconductor_face": "(10-10)", "contact": "NiBi2", "contact_structure": "relaxed from COD 4003075", "contact_space_group": "C2/m", "spin": "none, so any magnetic order is left out", "terminating_element": null, "segregated_element": null, "method": "Periodic cells of alternating semiconductor and contact, each with two interfaces and its own orientation of the contact, which takes the strain. The learned potential PET-MAD chose each cell's endings and arrangement. Our DFT code then relaxed all but the semiconductor's middle in r²SCAN (PAW, 480 eV). A barrier joins r²SCAN's Fermi level to the bulk's HSE06 band edges through the electrostatic potential in that middle, with spin–orbit coupling in the valence edge. It and the interface energy are means of the cell's two interfaces. The interface energy is against the bulk semiconductor and the strained contact, whose strain energy is the learned potential's, at the chemical potentials given, which are in the middle of any range that is left free, and against the pure element for any added atoms. That with no reservoir has each cell at the potentials that favour it least, of those that the two crystals allow. A relaxation has settled once its forces are under 0.12 eV/Å and the next step promises under 0.03 eV, or once they are under 0.35 eV/Å and two steps have gained under 0.03 eV.", "check_against_measurements": {"summary": "This method failed its comparison with measurements on such contacts. Against published electron barriers of 13 contacts on GaN and AlN, it was 1.16 eV off (root mean square), though studies of n-type and p-type layers differ by more than that among themselves. Within one study, the difference between two contacts was 1.00 eV off, which is worse than the 0.42 eV of predicting none. AlGaN₂, BN, most compounds and interface energies are unchecked. That comparison came before the search was made to favour stoichiometric faces, and a rerun of most of its cases was still worse than predicting none. The calculated gaps of GaN and AlN are 3.15 and 5.61 eV, against a measured 3.43 (Liu et al., MRS Proceedings) and 6.02 (Physical Review B 82, 075208, 2010). So these values are this method's, and aren't known to be a real contact's.", "properties": {}}, "notes": ["every interface is clean and at 0 K; the search lets the outer 3 to 4 Å of each crystal mix, which for a reactive metal can take up most or all of the contact, as that may be only 11 Å thick", "the search is short and can miss the lowest arrangement, and the barriers have no image lowering or band bending", "the k-mesh is shifted to leave out the zone's centre, so states at a band's very edge aren't sampled; a negative barrier means that the Fermi level lies in the band, and its size is rough", "VASP supplied the band edges' small steps from the k-mesh to the true extrema, and the spin–orbit shift", "in choosing the cells, any more or less N than a stoichiometric face has was priced at whichever end of the semiconductor's range of chemical potentials favours it least"], "electron_barrier_eV": 1.16, "hole_barrier_eV": 1.99, "hse06_band_gap_eV": 3.15, "interface_energy_J_per_m2": 1.43, "interface_energy_with_no_reservoir_J_per_m2": 1.43, "values_are": "means over the cells", "cells_without_a_result": 0, "barrier_standard_error_eV": 0.19, "barrier_standard_error_is": "from these cells' scatter", "chemical_potentials_against_the_elements_eV": {"Ga": -0.65, "N": -0.65, "Ni": 0.02, "Bi": 0.02}, "cells": [{"contact_face": "(100)", "contact_strains_percent": [4.7, -6.6], "area_angstrom2": 66.2, "formula": "Bi32Ga64N64Ni12", "electron_barrier_eV": 1.35, "hole_barrier_eV": 1.8, "interface_energy_J_per_m2": 1.25, "rough_electron_barriers_at_the_semiconductors_upper_and_lower_faces_from_the_field_in_its_middle_eV": [1.21, 1.49], "k_mesh": [6, 2, 1], "largest_force_eV_per_angstrom": 0.075, "relaxation_settled": true, "thickest_mixed_layer_angstrom": 0.0, "contact_atoms": 44, "contact_atoms_over_3.6_angstrom_from_the_semiconductors": 36, "structure_from_the_learned_potential": {"lattice_angstrom": [[0.0, 5.194, 0.0], [-12.754, 0.0, 0.0], [2.842, 2.011, 40.565]], "species": ["Bi", "Bi", "Bi", "Bi", "Bi", "Bi", "Bi", "Ga", "Ga", "Ga", "Ga", "N", "N", "N", "N", "N", "Ga", "N", "N", "Ga", "Ga", "N", "Ga", "Ga", "Ga", "Ga", "Ga", "N", "N", "N", "N", "N", "N", "N", "N", "Ga", "Ga", "Ga", "Ga", "Ga", "N", "Ga", "N", "Ga", "N", "Ga", "N", "Ga", "N", "Ga", "N", "Ga", "N", "Ga", "N", "Ga", "N", "Ga", "N", "Ga", "N", "Ga", "N", "Ga", "N", "Ga", "N", "Ga", "N", "Ga", "N", "Ga", "N", "Ga", "N", "Ga", "N", "Ga", "N", "Ga", "N", "Ga", "N", "Ga", "N", "Ga", "N", "Ga", "N", "Ga", "N", "Ga", "N", "Ga", "N", "Ga", "N", "Ga", "N", "Ga", "N", "Ga", "N", "Ga", "Ga", "Ga", "Ga", "N", "N", "N", "N", "N", "N", "N", "N", "Ga", "Ga", "Ga", "Ga", "Ga", "Ga", "Ga", "Ga", "N", "N", "N", "N", "N", "N", "N", "N", "Ga", "Ga", "Ga", "Ga", "Bi", "Bi", "Bi", "Bi", "Bi", "Bi", "Bi", "Bi", "Bi", "Bi", "Ni", "Ni", "Ni", "Ni", "Ni", "Ni", "Bi", "Bi", "Bi", "Bi", "Bi", "Bi", "Bi", "Bi", "Bi", "Bi", "Bi", "Bi", "Ni", "Ni", "Ni", "Ni", "Ni", "Ni", "Bi", "Bi", "Bi"], "cartesian_positions_angstrom": [[-6.822, 4.775, -14.98], [-2.562, 4.779, -14.976], [-11.067, 4.787, -14.973], [-1.598, 2.036, -12.141], [-11.161, 2.021, -12.141], [-7.966, 2.04, -12.137], [-4.783, 2.057, -12.126], [-1.592, 5.209, -10.143], [-11.16, 5.206, -10.145], [-4.783, 5.214, -10.142], [-7.974, 5.209, -10.142], [-1.595, 3.248, -10.13], [-7.972, 3.248, -10.128], [-11.161, 3.247, -10.129], [-4.784, 3.252, -10.122], [-3.189, 0.635, -9.183], [0.0, 2.599, -9.2], [-6.379, 0.636, -9.183], [-0.001, 0.633, -9.182], [-9.568, 2.599, -9.199], [-3.186, 2.601, -9.196], [-9.567, 0.633, -9.182], [-6.38, 2.602, -9.195], [0.0, 5.188, -7.344], [-3.188, 5.189, -7.343], [-9.566, 5.188, -7.344], [-6.378, 5.189, -7.343], [-3.189, 3.234, -7.359], [-0.001, 3.233, -7.361], [-6.378, 3.234, -7.358], [-9.566, 3.233, -7.36], [-4.783, 0.639, -6.436], [-11.16, 0.638, -6.436], [-7.972, 0.639, -6.436], [-1.595, 0.638, -6.436], [-11.16, 2.593, -6.436], [-1.593, 2.593, -6.435], [-4.782, 2.594, -6.434], [-7.972, 2.594, -6.434], [-4.782, 0.001, -4.592], [-4.783, 3.239, -4.601], [-1.594, 0.001, -4.592], [-1.595, 3.239, -4.601], [-11.159, 0.0, -4.592], [-11.16, 3.238, -4.602], [-7.971, 0.001, -4.592], [-7.972, 3.239, -4.601], [-6.377, 2.599, -3.682], [-6.377, 0.642, -3.682], [-3.188, 2.599, -3.682], [-3.188, 0.642, -3.682], [0.0, 2.599, -3.682], [0.0, 0.642, -3.682], [-9.565, 2.599, -3.682], [-9.565, 0.642, -3.682], [-3.188, 0.002, -1.841], [-3.188, 3.239, -1.841], [0.0, 0.002, -1.841], [0.0, 3.239, -1.841], [-9.565, 0.002, -1.841], [-9.565, 3.239, -1.841], [-6.377, 0.002, -1.841], [-6.377, 3.239, -1.841], [-4.783, 2.599, -0.92], [-4.783, 0.642, -0.92], [-1.594, 2.599, -0.92], [-1.594, 0.642, -0.92], [-11.16, 2.599, -0.92], [-11.16, 0.642, -0.92], [-7.971, 2.599, -0.92], [-7.971, 0.642, -0.92], [-1.594, 0.002, 0.92], [-1.594, 3.239, 0.92], [-11.16, 0.002, 0.92], [-11.16, 3.239, 0.92], [-7.971, 0.002, 0.92], [-7.971, 3.239, 0.92], [-4.783, 0.002, 0.92], [-4.783, 3.239, 0.92], [-3.188, 2.599, 1.841], [-3.188, 0.642, 1.841], [0.0, 2.599, 1.841], [0.0, 0.642, 1.841], [-9.565, 2.599, 1.841], [-9.565, 0.642, 1.841], [-6.377, 2.599, 1.841], [-6.377, 0.642, 1.841], [0.0, 0.002, 3.682], [0.0, 3.239, 3.682], [-9.565, 0.002, 3.682], [-9.565, 3.239, 3.682], [-6.377, 0.002, 3.682], [-6.377, 3.239, 3.682], [-3.188, 0.002, 3.682], [-3.188, 3.239, 3.682], [-1.594, 2.6, 4.591], [-1.595, 0.644, 4.602], [-11.159, 2.6, 4.591], [-11.16, 0.644, 4.602], [-7.971, 2.6, 4.591], [-7.972, 0.644, 4.602], [-4.782, 2.6, 4.591], [-4.783, 0.644, 4.602], [-11.159, 5.196, 6.434], [-1.594, 5.196, 6.434], [-4.783, 5.196, 6.434], [-7.971, 5.197, 6.434], [-1.594, 3.242, 6.436], [-11.159, 3.242, 6.436], [-4.782, 3.242, 6.436], [-7.971, 3.243, 6.436], [-0.001, 0.644, 7.36], [-6.377, 0.645, 7.362], [-3.189, 0.645, 7.36], [-9.566, 0.644, 7.361], [0.001, 2.599, 7.342], [-3.188, 2.6, 7.342], [-9.564, 2.6, 7.342], [-6.376, 2.6, 7.342], [-0.0, 5.205, 9.194], [-3.191, 5.207, 9.194], [-9.566, 5.208, 9.196], [-6.378, 5.209, 9.197], [-12.754, 3.24, 9.182], [-9.565, 3.242, 9.182], [-3.19, 3.242, 9.182], [-6.378, 3.243, 9.182], [-1.595, 0.663, 10.125], [-11.161, 0.664, 10.128], [-4.783, 0.666, 10.13], [-7.972, 0.666, 10.13], [-1.594, 2.629, 10.149], [-11.159, 2.63, 10.149], [-4.783, 2.632, 10.148], [-7.971, 2.63, 10.146], [-1.596, 4.66, 12.122], [-11.163, 4.664, 12.129], [-4.787, 4.669, 12.134], [-7.972, 4.662, 12.134], [-8.233, 1.965, 15.03], [-3.97, 1.975, 15.037], [-12.484, 1.984, 15.05], [-1.849, 4.647, 15.797], [-6.098, 4.64, 15.8], [-10.361, 4.645, 15.8], [-1.853, 2.089, 16.847], [-6.104, 2.08, 16.832], [-10.359, 2.085, 16.841], [-12.481, 0.503, 17.271], [-3.981, 0.508, 17.267], [-8.229, 0.509, 17.264], [-12.482, 3.134, 18.223], [-3.982, 3.136, 18.213], [-8.23, 3.137, 18.206], [-1.856, 0.598, 19.09], [-6.108, 0.601, 19.083], [-10.353, 0.599, 19.087], [-1.843, 2.941, 21.524], [-6.093, 2.942, 21.522], [-10.348, 2.941, 21.523], [-3.969, 0.405, 22.377], [-8.22, 0.402, 22.367], [-12.469, 0.404, 22.377], [-3.974, 3.032, 23.333], [-8.225, 3.028, 23.323], [-12.473, 3.03, 23.332], [-1.846, 1.453, 23.77], [-6.1, 1.451, 23.765], [-10.347, 1.45, 23.768], [-1.847, 4.074, 24.801], [-6.101, 4.074, 24.792], [-10.348, 4.074, 24.795]]}, "structure_relaxed_in_r2scan": {"lattice_angstrom": [[0.0, 5.194, 0.0], [-12.754, 0.0, 0.0], [2.842, 2.089, 40.526]], "species": ["Bi", "Bi", "Bi", "Bi", "Bi", "Bi", "Bi", "Ga", "Ga", "Ga", "Ga", "N", "N", "N", "N", "N", "Ga", "N", "N", "Ga", "Ga", "N", "Ga", "Ga", "Ga", "Ga", "Ga", "N", "N", "N", "N", "N", "N", "N", "N", "Ga", "Ga", "Ga", "Ga", "Ga", "N", "Ga", "N", "Ga", "N", "Ga", "N", "Ga", "N", "Ga", "N", "Ga", "N", "Ga", "N", "Ga", "N", "Ga", "N", "Ga", "N", "Ga", "N", "Ga", "N", "Ga", "N", "Ga", "N", "Ga", "N", "Ga", "N", "Ga", "N", "Ga", "N", "Ga", "N", "Ga", "N", "Ga", "N", "Ga", "N", "Ga", "N", "Ga", "N", "Ga", "N", "Ga", "N", "Ga", "N", "Ga", "N", "Ga", "N", "Ga", "N", "Ga", "N", "Ga", "Ga", "Ga", "Ga", "N", "N", "N", "N", "N", "N", "N", "N", "Ga", "Ga", "Ga", "Ga", "Ga", "Ga", "Ga", "Ga", "N", "N", "N", "N", "N", "N", "N", "N", "Ga", "Ga", "Ga", "Ga", "Bi", "Bi", "Bi", "Bi", "Bi", "Bi", "Bi", "Bi", "Bi", "Bi", "Ni", "Ni", "Ni", "Ni", "Ni", "Ni", "Bi", "Bi", "Bi", "Bi", "Bi", "Bi", "Bi", "Bi", "Bi", "Bi", "Bi", "Bi", "Ni", "Ni", "Ni", "Ni", "Ni", "Ni", "Bi", "Bi", "Bi"], "cartesian_positions_angstrom": [[-6.809, 4.802, -14.946], [-2.567, 4.8, -14.946], [-11.063, 4.797, -14.951], [-1.598, 2.049, -12.126], [-11.158, 2.045, -12.13], [-7.968, 2.05, -12.124], [-4.782, 2.054, -12.118], [-1.593, 5.22, -10.171], [-11.16, 5.219, -10.173], [-4.783, 5.222, -10.166], [-7.972, 5.22, -10.17], [-1.594, 3.256, -10.124], [-7.972, 3.256, -10.124], [-11.16, 3.254, -10.122], [-4.783, 3.259, -10.122], [-3.188, 0.643, -9.183], [0.001, 2.605, -9.196], [-6.377, 0.643, -9.183], [-0.0, 0.641, -9.183], [-9.567, 2.605, -9.196], [-3.187, 2.607, -9.195], [-9.565, 0.641, -9.183], [-6.379, 2.608, -9.194], [-0.0, 5.194, -7.357], [-3.188, 5.195, -7.356], [-9.566, 5.194, -7.357], [-6.377, 5.195, -7.356], [-3.188, 3.239, -7.35], [-0.0, 3.238, -7.35], [-6.377, 3.239, -7.35], [-9.565, 3.238, -7.35], [-4.783, 0.641, -6.432], [-11.16, 0.64, -6.432], [-7.971, 0.641, -6.432], [-1.594, 0.641, -6.432], [-11.16, 2.594, -6.438], [-1.594, 2.595, -6.438], [-4.783, 2.595, -6.438], [-7.972, 2.595, -6.438], [-4.783, 0.001, -4.6], [-4.783, 3.239, -4.596], [-1.594, 0.0, -4.6], [-1.594, 3.239, -4.596], [-11.16, 0.0, -4.6], [-11.16, 3.238, -4.596], [-7.971, 0.0, -4.6], [-7.971, 3.239, -4.596], [-6.377, 2.599, -3.682], [-6.377, 0.642, -3.682], [-3.188, 2.599, -3.682], [-3.188, 0.642, -3.682], [0.0, 2.599, -3.682], [0.0, 0.642, -3.682], [-9.565, 2.599, -3.682], [-9.565, 0.642, -3.682], [-3.188, 0.002, -1.841], [-3.188, 3.239, -1.841], [0.0, 0.002, -1.841], [0.0, 3.239, -1.841], [-9.565, 0.002, -1.841], [-9.565, 3.239, -1.841], [-6.377, 0.002, -1.841], [-6.377, 3.239, -1.841], [-4.783, 2.599, -0.92], [-4.783, 0.642, -0.92], [-1.594, 2.599, -0.92], [-1.594, 0.642, -0.92], [-11.16, 2.599, -0.92], [-11.16, 0.642, -0.92], [-7.971, 2.599, -0.92], [-7.971, 0.642, -0.92], [-1.594, 0.002, 0.92], [-1.594, 3.239, 0.92], [-11.16, 0.002, 0.92], [-11.16, 3.239, 0.92], [-7.971, 0.002, 0.92], [-7.971, 3.239, 0.92], [-4.783, 0.002, 0.92], [-4.783, 3.239, 0.92], [-3.188, 2.599, 1.841], [-3.188, 0.642, 1.841], [0.0, 2.599, 1.841], [0.0, 0.642, 1.841], [-9.565, 2.599, 1.841], [-9.565, 0.642, 1.841], [-6.377, 2.599, 1.841], [-6.377, 0.642, 1.841], [0.0, 0.002, 3.682], [0.0, 3.239, 3.682], [-9.565, 0.002, 3.682], [-9.565, 3.239, 3.682], [-6.377, 0.002, 3.682], [-6.377, 3.239, 3.682], [-3.188, 0.002, 3.682], [-3.188, 3.239, 3.682], [-1.594, 2.598, 4.597], [-1.594, 0.643, 4.598], [-11.159, 2.598, 4.597], [-11.159, 0.643, 4.598], [-7.971, 2.598, 4.598], [-7.971, 0.642, 4.598], [-4.783, 2.598, 4.598], [-4.783, 0.643, 4.598], [-11.159, 5.193, 6.436], [-1.594, 5.193, 6.435], [-4.783, 5.193, 6.436], [-7.971, 5.193, 6.436], [-1.594, 3.239, 6.432], [-11.159, 3.239, 6.433], [-4.783, 3.239, 6.433], [-7.971, 3.239, 6.433], [0.0, 0.644, 7.349], [-6.377, 0.643, 7.354], [-3.189, 0.644, 7.35], [-9.565, 0.644, 7.352], [0.0, 2.6, 7.354], [-3.188, 2.6, 7.354], [-9.565, 2.6, 7.355], [-6.377, 2.6, 7.356], [0.0, 5.203, 9.189], [-3.19, 5.203, 9.19], [-9.564, 5.204, 9.192], [-6.377, 5.204, 9.195], [-12.753, 3.24, 9.182], [-9.564, 3.24, 9.184], [-3.189, 3.24, 9.183], [-6.377, 3.24, 9.186], [-1.595, 0.661, 10.119], [-11.159, 0.661, 10.122], [-4.783, 0.66, 10.126], [-7.971, 0.659, 10.129], [-1.594, 2.631, 10.176], [-11.16, 2.63, 10.175], [-4.781, 2.628, 10.173], [-7.972, 2.627, 10.171], [-1.595, 4.671, 12.108], [-11.161, 4.673, 12.114], [-4.774, 4.67, 12.12], [-7.977, 4.67, 12.126], [-8.228, 1.904, 15.033], [-3.978, 1.906, 15.042], [-12.481, 1.912, 15.048], [-1.853, 4.628, 15.817], [-6.104, 4.626, 15.811], [-10.355, 4.628, 15.81], [-1.852, 2.029, 16.828], [-6.102, 2.024, 16.815], [-10.355, 2.027, 16.82], [-12.478, 0.518, 17.302], [-3.981, 0.525, 17.306], [-8.227, 0.531, 17.302], [-12.478, 3.13, 18.173], [-3.98, 3.136, 18.171], [-8.228, 3.14, 18.166], [-1.853, 0.629, 19.112], [-6.107, 0.626, 19.107], [-10.347, 0.625, 19.107], [-1.845, 2.934, 21.494], [-6.095, 2.93, 21.495], [-10.349, 2.928, 21.496], [-3.975, 0.425, 22.421], [-8.224, 0.422, 22.42], [-12.469, 0.425, 22.423], [-3.973, 3.026, 23.288], [-8.222, 3.025, 23.278], [-12.47, 3.026, 23.289], [-1.846, 1.527, 23.779], [-6.097, 1.525, 23.79], [-10.347, 1.524, 23.794], [-1.845, 4.11, 24.79], [-6.096, 4.108, 24.797], [-10.347, 4.105, 24.801]]}}, {"contact_face": "(20-1)", "contact_strains_percent": [5.1, -0.3], "area_angstrom2": 66.2, "formula": "Bi29Ga64N64Ni15", "electron_barrier_eV": 0.97, "hole_barrier_eV": 2.18, "interface_energy_J_per_m2": 1.61, "rough_electron_barriers_at_the_semiconductors_upper_and_lower_faces_from_the_field_in_its_middle_eV": [0.77, 1.17], "k_mesh": [4, 4, 1], "largest_force_eV_per_angstrom": 0.085, "relaxation_settled": true, "thickest_mixed_layer_angstrom": 0.0, "contact_atoms": 44, "contact_atoms_over_3.6_angstrom_from_the_semiconductors": 30, "structure_from_the_learned_potential": {"lattice_angstrom": [[6.377, 5.194, 0.0], [-6.377, 5.194, 0.0], [0.698, 1.347, 39.501]], "species": ["Bi", "Bi", "Bi", "Bi", "Ni", "Bi", "Ni", "Bi", "Bi", "Bi", "Ni", "Ga", "N", "Ga", "Ga", "N", "N", "Ga", "N", "Ga", "N", "N", "N", "N", "Ga", "Ga", "Ga", "Ga", "N", "Ga", "Ga", "Ga", "N", "N", "N", "N", "N", "N", "N", "Ga", "Ga", "Ga", "Ga", "Ga", "N", "Ga", "N", "Ga", "N", "Ga", "N", "Ga", "N", "Ga", "N", "Ga", "N", "Ga", "N", "Ga", "N", "Ga", "N", "Ga", "N", "Ga", "N", "Ga", "N", "Ga", "N", "Ga", "N", "Ga", "N", "Ga", "N", "Ga", "N", "Ga", "N", "Ga", "N", "Ga", "N", "Ga", "N", "Ga", "N", "Ga", "N", "Ga", "N", "Ga", "N", "Ga", "N", "Ga", "N", "Ga", "N", "Ga", "N", "Ga", "N", "Ga", "N", "Ga", "Ga", "Ga", "Ga", "N", "N", "N", "N", "N", "Ga", "Ga", "N", "N", "Ga", "N", "Ga", "N", "Ga", "Ga", "Ga", "Ga", "N", "N", "N", "Ga", "N", "Ga", "N", "N", "N", "Ga", "Ga", "Ni", "Bi", "Bi", "Ni", "Bi", "Bi", "Bi", "Ni", "Ni", "Bi", "Bi", "Bi", "Bi", "Ni", "Ni", "Bi", "Bi", "Ni", "Ni", "Bi", "Bi", "Bi", "Bi", "Bi", "Bi", "Ni", "Ni", "Bi", "Bi", "Ni", "Ni", "Bi", "Bi"], "cartesian_positions_angstrom": [[0.341, 5.032, -15.095], [0.285, 1.289, -15.12], [-3.044, 4.182, -14.95], [-1.963, 7.454, -14.488], [-1.162, 5.588, -12.806], [3.812, 5.065, -12.809], [1.21, 4.886, -12.514], [0.918, 7.518, -12.371], [-1.181, 3.108, -12.282], [1.93, 2.274, -12.02], [-1.701, 7.758, -11.844], [-1.557, 5.315, -10.256], [1.572, 8.436, -10.16], [1.579, 5.148, -10.144], [4.73, 5.12, -10.082], [-1.601, 8.396, -10.036], [-1.568, 3.316, -10.057], [-4.784, 5.15, -10.028], [1.62, 3.204, -9.945], [3.188, 7.797, -9.265], [-0.035, 0.635, -9.243], [3.162, 5.845, -9.21], [-3.175, 5.813, -9.21], [0.011, 5.835, -9.196], [0.012, 7.774, -9.181], [-0.019, 2.599, -9.154], [-3.16, 7.764, -9.099], [-0.005, 5.186, -7.361], [-3.192, 3.217, -7.391], [-3.171, 5.165, -7.352], [3.176, 5.2, -7.346], [-0.01, 10.376, -7.342], [0.006, 8.43, -7.347], [-0.005, 3.227, -7.326], [3.198, 3.244, -7.296], [-4.779, 5.827, -6.459], [4.778, 5.834, -6.445], [-1.594, 5.831, -6.44], [1.585, 5.831, -6.439], [1.601, 7.786, -6.44], [-1.606, 2.594, -6.434], [1.593, 2.592, -6.417], [-1.582, 7.788, -6.414], [1.593, 5.194, -4.593], [1.592, 3.238, -4.591], [-1.593, 5.192, -4.592], [-1.599, 3.237, -4.602], [4.782, 5.195, -4.592], [-1.59, 8.435, -4.59], [-4.782, 5.192, -4.598], [1.596, 8.432, -4.606], [0.0, 2.599, -3.682], [0.0, 0.642, -3.682], [-3.188, 2.599, -3.682], [3.188, 5.836, -3.682], [3.188, 2.599, -3.682], [-3.188, 5.836, -3.682], [0.0, 7.792, -3.682], [0.0, 5.836, -3.682], [3.188, 5.196, -1.841], [3.188, 3.239, -1.841], [0.0, 5.196, -1.841], [0.0, 3.239, -1.841], [0.0, 0.002, -1.841], [0.0, 8.433, -1.841], [-3.188, 5.196, -1.841], [-3.188, 3.239, -1.841], [1.594, 2.599, -0.92], [-4.783, 5.836, -0.92], [-1.594, 2.599, -0.92], [4.783, 5.836, -0.92], [-1.594, 7.792, -0.92], [-1.594, 5.836, -0.92], [1.594, 7.792, -0.92], [1.594, 5.836, -0.92], [4.783, 5.196, 0.92], [-1.594, 8.433, 0.92], [1.594, 5.196, 0.92], [1.594, 3.239, 0.92], [-4.783, 5.196, 0.92], [1.594, 8.433, 0.92], [-1.594, 5.196, 0.92], [-1.594, 3.239, 0.92], [3.188, 2.599, 1.841], [-3.188, 5.836, 1.841], [0.0, 2.599, 1.841], [0.0, 0.642, 1.841], [0.0, 7.792, 1.841], [0.0, 5.836, 1.841], [-3.188, 2.599, 1.841], [3.188, 5.836, 1.841], [0.0, 0.002, 3.682], [0.0, 8.433, 3.682], [3.188, 5.196, 3.682], [3.188, 3.239, 3.682], [-3.188, 5.196, 3.682], [-3.188, 3.239, 3.682], [0.0, 5.196, 3.682], [0.0, 3.239, 3.682], [-1.591, 7.791, 4.587], [-1.595, 5.835, 4.602], [1.594, 2.597, 4.583], [-4.783, 5.835, 4.605], [1.59, 7.793, 4.592], [1.592, 5.839, 4.6], [-1.592, 2.598, 4.59], [4.785, 5.838, 4.6], [4.792, 5.198, 6.428], [-1.591, 5.195, 6.431], [1.591, 5.202, 6.429], [-4.785, 5.194, 6.436], [1.595, 3.244, 6.429], [-1.589, 8.436, 6.434], [-1.586, 3.238, 6.453], [1.578, 8.434, 6.457], [3.194, 5.852, 7.328], [3.18, 7.795, 7.316], [-3.186, 7.775, 7.314], [-0.005, 5.836, 7.358], [-3.188, 5.819, 7.359], [0.025, 2.585, 7.335], [0.005, 0.632, 7.373], [-0.021, 7.79, 7.368], [3.197, 3.247, 9.118], [3.21, 5.175, 9.148], [-0.009, 5.189, 9.192], [-3.187, 5.232, 9.211], [0.012, 10.393, 9.228], [0.008, 3.238, 9.22], [-3.204, 3.264, 9.242], [-0.022, 8.439, 9.268], [-1.591, 2.481, 9.866], [1.611, 5.774, 10.036], [1.574, 7.693, 10.052], [4.776, 5.833, 10.08], [-1.579, 5.891, 10.069], [-4.779, 5.913, 10.081], [-1.677, 7.831, 10.165], [1.665, 2.692, 10.19], [1.798, 4.8, 11.68], [-4.696, 5.449, 12.315], [-1.607, 5.562, 12.352], [3.203, 2.661, 12.436], [4.541, 4.826, 12.466], [1.468, 7.163, 12.856], [0.596, 3.046, 13.225], [-0.932, 7.566, 13.877], [2.29, 4.875, 14.08], [3.453, 2.982, 15.456], [0.412, 9.241, 15.598], [3.638, 6.635, 15.607], [0.218, 5.758, 15.674], [4.794, 4.81, 17.272], [1.611, 7.432, 17.251], [0.128, 1.722, 17.277], [-3.035, 4.32, 17.286], [-2.364, 1.919, 18.409], [-5.552, 4.512, 18.424], [2.34, 5.021, 18.387], [-0.89, 7.636, 18.392], [-0.841, 3.844, 20.092], [-4.064, 6.412, 19.998], [5.352, 5.528, 20.124], [2.18, 8.092, 20.1], [0.404, 2.192, 21.74], [-2.724, 4.752, 21.749], [2.213, 4.283, 21.876], [-1.039, 6.915, 21.77], [-0.354, 4.526, 22.942], [-3.539, 7.016, 22.644], [-2.028, 2.455, 23.034], [-5.26, 4.944, 22.89]]}, "structure_relaxed_in_r2scan": {"lattice_angstrom": [[6.377, 5.194, 0.0], [-6.377, 5.194, 0.0], [0.747, 1.503, 39.471]], "species": ["Bi", "Bi", "Bi", "Bi", "Ni", "Bi", "Ni", "Bi", "Bi", "Bi", "Ni", "Ga", "N", "Ga", "Ga", "N", "N", "Ga", "N", "Ga", "N", "N", "N", "N", "Ga", "Ga", "Ga", "Ga", "N", "Ga", "Ga", "Ga", "N", "N", "N", "N", "N", "N", "N", "Ga", "Ga", "Ga", "Ga", "Ga", "N", "Ga", "N", "Ga", "N", "Ga", "N", "Ga", "N", "Ga", "N", "Ga", "N", "Ga", "N", "Ga", "N", "Ga", "N", "Ga", "N", "Ga", "N", "Ga", "N", "Ga", "N", "Ga", "N", "Ga", "N", "Ga", "N", "Ga", "N", "Ga", "N", "Ga", "N", "Ga", "N", "Ga", "N", "Ga", "N", "Ga", "N", "Ga", "N", "Ga", "N", "Ga", "N", "Ga", "N", "Ga", "N", "Ga", "N", "Ga", "N", "Ga", "N", "Ga", "Ga", "Ga", "Ga", "N", "N", "N", "N", "N", "Ga", "Ga", "N", "N", "Ga", "N", "Ga", "N", "Ga", "Ga", "Ga", "Ga", "N", "N", "N", "Ga", "N", "Ga", "N", "N", "N", "Ga", "Ga", "Ni", "Bi", "Bi", "Ni", "Bi", "Bi", "Bi", "Ni", "Ni", "Bi", "Bi", "Bi", "Bi", "Ni", "Ni", "Bi", "Bi", "Ni", "Ni", "Bi", "Bi", "Bi", "Bi", "Bi", "Bi", "Ni", "Ni", "Bi", "Bi", "Ni", "Ni", "Bi", "Bi"], "cartesian_positions_angstrom": [[0.268, 5.104, -15.09], [0.317, 1.205, -15.102], [-3.07, 4.063, -14.996], [-2.038, 7.345, -14.436], [-1.029, 5.615, -12.672], [3.907, 5.096, -12.815], [1.326, 4.985, -12.517], [0.959, 7.566, -12.364], [-1.206, 3.102, -12.282], [1.844, 2.3, -12.026], [-1.705, 7.78, -11.846], [-1.551, 5.318, -10.248], [1.567, 8.452, -10.168], [1.586, 5.169, -10.142], [4.746, 5.143, -10.1], [-1.6, 8.421, -10.021], [-1.57, 3.315, -10.054], [-4.779, 5.19, -10.092], [1.608, 3.229, -9.953], [3.182, 7.808, -9.27], [-0.024, 0.646, -9.231], [3.17, 5.857, -9.207], [-3.172, 5.828, -9.215], [0.022, 5.854, -9.188], [0.01, 7.798, -9.18], [-0.022, 2.605, -9.148], [-3.163, 7.781, -9.113], [-0.002, 5.195, -7.362], [-3.195, 3.228, -7.388], [-3.175, 5.176, -7.369], [3.178, 5.206, -7.356], [-0.005, 10.385, -7.354], [0.007, 8.439, -7.337], [-0.005, 3.239, -7.318], [3.194, 3.25, -7.298], [-4.778, 5.833, -6.455], [4.78, 5.838, -6.444], [-1.595, 5.836, -6.44], [1.59, 5.837, -6.434], [1.602, 7.791, -6.441], [-1.609, 2.6, -6.439], [1.593, 2.597, -6.418], [-1.585, 7.792, -6.418], [1.594, 5.195, -4.597], [1.593, 3.24, -4.586], [-1.594, 5.193, -4.599], [-1.599, 3.238, -4.599], [4.782, 5.196, -4.599], [-1.591, 8.436, -4.587], [-4.782, 5.194, -4.604], [1.597, 8.433, -4.6], [0.0, 2.599, -3.682], [0.0, 0.642, -3.682], [-3.188, 2.599, -3.682], [3.188, 5.836, -3.682], [3.188, 2.599, -3.682], [-3.188, 5.836, -3.682], [0.0, 7.792, -3.682], [0.0, 5.836, -3.682], [3.188, 5.196, -1.841], [3.188, 3.239, -1.841], [0.0, 5.196, -1.841], [0.0, 3.239, -1.841], [0.0, 0.002, -1.841], [0.0, 8.433, -1.841], [-3.188, 5.196, -1.841], [-3.188, 3.239, -1.841], [1.594, 2.599, -0.92], [-4.783, 5.836, -0.92], [-1.594, 2.599, -0.92], [4.783, 5.836, -0.92], [-1.594, 7.792, -0.92], [-1.594, 5.836, -0.92], [1.594, 7.792, -0.92], [1.594, 5.836, -0.92], [4.783, 5.196, 0.92], [-1.594, 8.433, 0.92], [1.594, 5.196, 0.92], [1.594, 3.239, 0.92], [-4.783, 5.196, 0.92], [1.594, 8.433, 0.92], [-1.594, 5.196, 0.92], [-1.594, 3.239, 0.92], [3.188, 2.599, 1.841], [-3.188, 5.836, 1.841], [0.0, 2.599, 1.841], [0.0, 0.642, 1.841], [0.0, 7.792, 1.841], [0.0, 5.836, 1.841], [-3.188, 2.599, 1.841], [3.188, 5.836, 1.841], [0.0, 0.002, 3.682], [0.0, 8.433, 3.682], [3.188, 5.196, 3.682], [3.188, 3.239, 3.682], [-3.188, 5.196, 3.682], [-3.188, 3.239, 3.682], [0.0, 5.196, 3.682], [0.0, 3.239, 3.682], [-1.59, 7.788, 4.591], [-1.596, 5.832, 4.602], [1.593, 2.594, 4.586], [-4.782, 5.831, 4.605], [1.59, 7.79, 4.599], [1.592, 5.836, 4.599], [-1.594, 2.595, 4.595], [4.786, 5.836, 4.598], [4.79, 5.191, 6.432], [-1.595, 5.187, 6.437], [1.587, 5.196, 6.434], [-4.786, 5.186, 6.441], [1.591, 3.237, 6.423], [-1.589, 8.429, 6.43], [-1.592, 3.23, 6.45], [1.574, 8.425, 6.46], [3.191, 5.842, 7.322], [3.175, 7.785, 7.331], [-3.189, 7.767, 7.314], [-0.011, 5.831, 7.356], [-3.19, 5.812, 7.36], [0.023, 2.575, 7.34], [0.006, 0.622, 7.368], [-0.027, 7.783, 7.383], [3.193, 3.23, 9.107], [3.208, 5.163, 9.156], [-0.012, 5.179, 9.201], [-3.201, 5.225, 9.225], [0.007, 10.384, 9.24], [0.008, 3.233, 9.202], [-3.212, 3.254, 9.239], [-0.032, 8.425, 9.274], [-1.587, 2.475, 9.863], [1.61, 5.754, 10.021], [1.571, 7.678, 10.075], [4.772, 5.83, 10.068], [-1.588, 5.863, 10.096], [-4.788, 5.895, 10.107], [-1.695, 7.809, 10.171], [1.658, 2.693, 10.212], [1.758, 4.741, 11.686], [-4.717, 5.455, 12.359], [-1.622, 5.511, 12.383], [3.163, 2.616, 12.389], [4.5, 4.767, 12.48], [1.382, 7.091, 12.813], [0.586, 3.038, 13.293], [-0.989, 7.55, 13.857], [2.291, 4.919, 14.09], [3.463, 3.056, 15.492], [0.392, 9.199, 15.565], [3.636, 6.648, 15.608], [0.194, 5.818, 15.716], [4.851, 4.868, 17.33], [1.626, 7.459, 17.299], [0.116, 1.772, 17.202], [-3.021, 4.354, 17.247], [-2.364, 1.946, 18.338], [-5.511, 4.579, 18.378], [2.378, 5.018, 18.388], [-0.89, 7.682, 18.38], [-0.798, 3.864, 20.097], [-4.066, 6.428, 19.99], [5.391, 5.586, 20.086], [2.217, 8.169, 20.079], [0.478, 2.25, 21.788], [-2.689, 4.773, 21.749], [2.281, 4.349, 21.916], [-0.99, 6.968, 21.729], [-0.296, 4.588, 22.919], [-3.505, 7.027, 22.571], [-1.939, 2.477, 22.996], [-5.242, 4.938, 22.914]]}}], "run_times": ["structure search with the learned potential PET-MAD, 2 runs (172 atoms): 754 to 821 s each on 16 vCPUs (AMD EPYC).", "r²SCAN relaxation in our DFT code, 2 runs (172 atoms): 343 to 456 s each on 16 vCPUs (AMD EPYC).", "r²SCAN single point in our DFT code (172 atoms): 807 s on 16 vCPUs (AMD EPYC).", "r²SCAN single point in our DFT code (172 atoms): 266 s on 16 vCPUs (AMD EPYC)."]}